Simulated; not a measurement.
{"formula": "Rb2Ca(SeO3)2", "space_group": "R-3m", "property": "Bader charges", "method": {"name": "r²SCAN, with Bader's analysis of the density", "program": "our DFT code", "known_error": "In our tests on over 100 crystals, our DFT code's and VASP's mean charges of an element differed by 0.01 e in the median, and by about 0.3 e at most, in perchlorates, where our DFT code's match a calculation with all the electrons."}, "notes": ["A Bader charge is not an oxidation state: in a salt it's usually smaller, and in an alloy it also counts how the atoms share the space.", "Our own script averages the atoms' charges, and gives any maximum of the density on a bond between two like atoms of a non-metal or metalloid to those atoms.", "The remaining notes are on the crystal's structure and ground state.", "The gap in r²SCAN is typically 20 to 30% too narrow, by our tests."], "structure": {"cell": {"a": 5.831, "c": 19.765}, "sites": [["Rb", "6c", 0, 0, 0.1972], ["Ca", "3a", 0, 0, 0], ["Se", "6c", 0, 0, 0.3746], ["O", "18h", 0.1532, 0.8468, 0.59]], "relaxed_in": "r²SCAN", "starting_structure": "a calculated one, made by putting other elements into a structure from the Materials Project or the Crystallography Open Database and relaxing it with the learned potential PET-OMat"}, "values": {"mean_charges_e": {"Rb": 0.88, "Ca": 1.63, "Se": 1.96, "O": -1.22}, "mean_basin_volumes_Å3": {"Rb": 24.6, "Ca": 11.9, "Se": 15.7, "O": 16.9}}, "ground_state": {"method": "r²SCAN", "program": "our DFT code", "energy_above_hull_meV_per_atom": 0, "magnetic_order": "none"}, "run_times": {"this_property": ["Our DFT code, r²SCAN single point with Bader charges (11 atoms, 200 k-points): 17 s on 4 vCPUs (Intel Xeon)."]}}